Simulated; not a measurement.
{"formula": "ZnFe2F6", "space_group": "P2_1/c", "property": "band gap and magnetic moments under pressure", "method": {"name": "r²SCAN+U (U = 2.5 eV on Fe), from cells of slightly less and more volume with the shape and atoms relaxed, at 0 K", "program": "dft", "known_error": "In our tests of r²SCAN on nine mostly stiff crystals without moments, the gap's dE/d ln V was on average 1.0 eV from the measured one and its dE/dP 7 meV per GPa, though a soft crystal's error per GPa can be many times that, and those tests say nothing of a magnet's slopes."}, "notes": ["The remaining notes are on the crystal's structure and ground state.", "In our tests on five chlorides and bromides, the gap in r²SCAN with a U was up to 1.5 eV too narrow. We have tested no fluoride, whose gap may be several eV too narrow.", "r²SCAN+U can choose the wrong magnetic order, or give one to a crystal that really has none."], "caution": "Some of these results are doubtful; see the notes after them.", "structure": {"cell": {"a": 5.442, "b": 4.821, "c": 10.149, "beta": 121}, "sites": [["Zn", "2a", 0, 0, 0], ["Fe", "4e", 0.3155, 0.0013, 0.8132], ["F", "4e", 0.0044, 0.2256, 0.1687], ["F", "4e", 0.3223, 0.1981, 0.9967], ["F", "4e", 0.3331, 0.7282, 0.6705]], "relaxed_in": "r²SCAN+U (U = 2.5 eV on Fe)", "starting_structure": "a calculated one from the Alexandria database"}, "values": {"gap_slope_with_pressure_meV_per_GPa": null, "gap_slope_with_log_volume_eV": null, "least_direct_gap_slope_with_log_volume_eV": null, "log_moment_slope_with_log_volume": null, "hydrostatic_bulk_modulus_GPa": null}, "ground_state": {"method": "r²SCAN+U", "program": "dft", "energy_above_hull_meV_per_atom": 48, "band_gap_eV": 2.57, "magnetic_order": "antiferromagnetic"}, "notes_on_the_results": {"notes": ["Under pressure the cell shears or folds, by up to 6.2%, so no slope is given.", "Its elastic constants didn't settle whether the structure is mechanically stable, and these results are for it with its symmetry kept.", "The remaining notes are on the crystal's structure and ground state.", "Another structure of this formula, one from Alexandria in space group P4_2/mnm, lies 45 meV per atom below the crystal."]}, "run_times": {"this_property": ["r²SCAN+U relaxation in a fixed cell, 7 runs (18 atoms, 168 k-points, spin-polarised): from 1.7 min to 6.8 min (both of those: 5 steps) on 16 vCPUs, summing to 20 min."]}}